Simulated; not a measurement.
{"formula": "LuSI", "space_group": "Pmmn", "property": "spin–orbit splittings at the band edges", "method": {"name": "r²SCAN with spin–orbit coupling", "program": "dft", "known_error": "In our tests on 11 semiconductors with no atom heavier than tellurium, r²SCAN's split-off energies were typically 5% under the measured ones (in Carrier and Wei, arXiv:cond-mat/0403409), while its gaps are usually too narrow, and its spin splittings have had only one test against measurement (Sakano et al., arXiv:1205.3005)."}, "notes": ["The bands, and so the gap, were made self-consistent with spin–orbit coupling, with no atom moved.", "The crystal has an inversion, which with time reversal keeps every level twofold, so no band's spins are split.", "The remaining notes are on the crystal's structure and ground state.", "The gap in r²SCAN+rVV10 is typically 20 to 30% too narrow, by our tests.", "With spin–orbit coupling a gap in r²SCAN+rVV10 is usually too narrow, so it needn't be nearer the real one than the gap without."], "caution": "The crystal's structure or ground state is in some doubt; see the notes after the results.", "values": {"r²SCAN_gap_without_the_coupling_eV": 2.86, "r²SCAN_gap_with_the_coupling_eV": 2.69, "valence_top_at": "Γ", "conduction_bottom_at": "Γ", "valence_spin_splitting_meV": 0, "valence_spin_splitting_coefficient_α_eV_Å": 0, "conduction_spin_splitting_meV": 0, "conduction_spin_splitting_coefficient_α_eV_Å": 0}, "structure": {"origin_choice": 2, "cell": {"a": 4.053, "b": 5.239, "c": 9.077}, "sites": [["Lu", "2a", 0.25, 0.25, 0.1178], ["S", "2b", 0.25, 0.75, 0.075], ["I", "2b", 0.25, 0.75, 0.6433]], "relaxed_in": "r²SCAN+rVV10", "starting_structure": "a guess, made by putting other elements into another crystal's structure, and relaxing or resizing it with learned potentials"}, "ground_state": {"method": "r²SCAN+rVV10", "program": "dft", "energy_above_hull_meV_per_atom": 0, "magnetic_order": "none"}, "notes_on_the_results": {"notes": ["Without the coupling, the valence edge at Γ has three levels within 287 meV. With it, the second pair of levels there lies 227 meV lower than the first, and the third 739 meV lower. The closest fit to one threefold level has a split-off energy of 591 meV. That doesn't count as a value, since without the coupling another level lies 620 meV lower, and the coupling here may be strong enough to mingle the two.", "Without the coupling, the conduction edge isn't a threefold level that lies clear of the other bands, so it gets no split-off energy.", "The remaining notes are on the crystal's structure and ground state.", "Learned potentials relaxed some other structures of this formula and put them higher, and DFT didn't calculate them, so one may still be lower."]}, "run_times": {"this_property": ["r²SCAN single point, 2 runs (6 atoms): 7 s (48 k-points) and 13 s (210 k-points) on 4 vCPUs (Intel Xeon).", "r²SCAN single point with band energies, 2 runs (6 atoms, 48 k-points): 8 s (bands at 12 k-points) and 17 s (bands at 84 k-points) on 4 vCPUs (Intel Xeon).", "r²SCAN+SOC single point with band energies (6 atoms, 48 k-points, with a search for the band edges over many further k-points): 7 s on 16 vCPUs (Intel Xeon).", "Together these used 4.9 vCPU-minutes."]}}